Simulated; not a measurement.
{"formula": "SrV3O7", "space_group": "Pnma", "property": "core-level binding energy in X-ray photoemission", "of": {"line": "Sr 3d5/2"}, "method": {"name": "r²SCAN+U (U = 1 eV on V) without the valence electrons' spin–orbit coupling, with a core electron taken out of one atom in a supercell of 88 atoms, and the valence electrons relaxed (ΔSCF)", "program": "dft", "known_error": "We have set no line with a U against a measurement. Without one, r²SCAN's own energies in crystals with a gap were usually too high, by up to 1.3 eV for a 1s line and 3.8 for others."}, "notes": ["The spins were started in the crystal's antiferromagnetic order.", "Counted from the valence band's top, an energy tells as much of that top as of the atom's charge, and a spectrum that is counted from the Fermi level would lie higher.", "The energies are the calculation's own, with no measured line to set their scale. In the supercell, the DFT code's search for a lower state of the electrons was off. Satellites, vibrations and surfaces are left out.", "The remaining notes are on the crystal's structure and ground state.", "r²SCAN+U can choose the wrong magnetic order, or give one to a crystal that really has none.", "A U can give moments to a compound with one d electron that really has none, as it does the metal SrVO₃, and VO₂, whose ions really pair."], "structure": {"cell": {"a": 10.928, "b": 10.469, "c": 5.28}, "sites": [["Sr", "4c", 0.0726, 0.25, 0.2201], ["V", "4c", 0.2929, 0.25, 0.7257], ["V", "8d", 0.1897, 0.5178, 0.7308], ["O", "4c", 0.4414, 0.25, 0.7173], ["O", "8d", 0.0457, 0.5518, 0.7413], ["O", "8d", 0.2272, 0.1201, 0.4919], ["O", "8d", 0.2314, 0.1203, 0.9649]], "relaxed_in": "r²SCAN+U (U = 1 eV on V)", "starting_structure": "a calculated one from the Materials Project"}, "values": {"binding_energy_from_the_valence_band_top_eV": 133.11, "counted_from": "the valence band's top"}, "ground_state": {"method": "r²SCAN+U", "program": "dft", "energy_above_hull_meV_per_atom": 10, "magnetic_order": "antiferromagnetic"}, "notes_on_the_results": {"notes": ["The same calculation in plain r²SCAN gives 133.62 eV.", "The hole leaves the supercell charged. The DFT code adds 0.49 eV for its periodic images, with the electrons' permittivity of 3.7 to 4.1 that it gives in PBEsol+U."]}, "run_times": {"this_property": ["r²SCAN+U single point (44 atoms, 12 k-points, spin-polarised): 23 s on 16 vCPUs (AMD EPYC).", "PBEsol+U DFPT permittivity and Born charges with their ground state (44 atoms, 32 k-points, further k-points of its own for the field's response, spin-polarised): 3.0 min on 16 vCPUs (AMD EPYC).", "pydefect, image-charge correction: 3 s on 4 vCPUs (AMD EPYC).", "r²SCAN+U ΔSCF core-level binding energy from a ground state and a core-hole run (88 atoms, 6 k-points, spin-polarised): 4.1 min on 16 vCPUs (AMD EPYC).", "r²SCAN single point (44 atoms, 12 k-points, spin-polarised): 31 s on 16 vCPUs (AMD EPYC).", "r²SCAN ΔSCF core-level binding energy from a ground state and a core-hole run (88 atoms, 6 k-points, spin-polarised): 5.0 min on 16 vCPUs (AMD EPYC).", "Together these used 3.5 vCPU-hours."]}}